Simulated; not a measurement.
{"formula": "YSc5Ga6", "space_group": "Immm", "property": "optical response and colour of a metal", "method": {"name": "r²SCAN", "program": "dft", "known_error": "In our tests on 21 metals, its reflectance near 633 nm missed the measured one by 4 percentage points in the median, but by 19 to 28 in copper, TiN and AuAl₂, and in an earlier test by 38 in VN."}, "notes": ["The spectrum is that of independent particles, without local fields or spin–orbit coupling. The free electrons' damping isn't calculated, but taken as 0.1 eV. The transitions between bands are smeared by 0.1 eV, and their lifetimes, which would smooth peaks and dips, are left out.", "A reflectance is a flat surface's at normal incidence, and the colour is that of its mirror reflection in daylight. They and ε are means over polarisations. The film is free-standing and has that mean ε, and the sunlight is AM1.5G. The sphere is far smaller than the wavelength, and a value for a range is a mean over photon energy.", "The lowest plasmon is taken as the first energy at which ε₁ rises through zero with an ε₂ under 2, or under 5 if that zero is sharp. The strongest peak of energy loss can lie far higher. Over 8 eV ε₁ often grazes zero, so the plasmon can be many eV wide, and another zero could have counted. Its energy hasn't been tested against measurement."], "values": {"unscreened_plasma_energy_of_free_electrons_eV": 3.77, "least_unscreened_plasma_energy_over_polarisations_eV": 3.71, "polarisation_of_plasmon_and_onset": "none, as they are those of the mean ε", "lowest_plasmon_eV": 14.24, "interband_onset_eV": null, "reflectance_percent": {"450 nm": 59, "550 nm": 58, "633 nm": 59, "650 nm": 59}, "permittivity_at_633_nm": {"ε1": -0.58, "ε2": 27}, "interband_ε2": {"0.5 eV": 13, "0.75 eV": 18, "1 eV": 28, "1.25 eV": 43, "1.5 eV": 37, "2 eV": 27, "3 eV": 16, "5 eV": 8.5}, "plasmonic_quality_−ε1/ε2_at_633_nm": 0.02, "colour_CIELAB": {"L*": 81, "a*": 1, "b*": 0, "C*": 1}, "sunlight_absorbed_by_an_opaque_piece_percent": 41, "daylight_through_a_10_nm_film_percent": 18, "width_of_hyperbolic_range_eV": 0.0, "absorption_of_a_small_sphere_in_water_um2_per_um3": {"400 to 700 nm": 13, "700 to 1350 nm": 3.4}, "mean_interband_ε2_from_800_to_2500_nm": 29}, "structure": {"cell": {"a": 4.794, "b": 6.717, "c": 14.374}, "sites": [["Y", "2a", 0, 0, 0], ["Sc", "2d", 0.5, 0, 0.5], ["Sc", "4i", 0, 0, 0.3311], ["Sc", "4j", 0.5, 0, 0.163], ["Ga", "4h", 0, 0.2328, 0.5], ["Ga", "8l", 0, 0.2582, 0.1709]], "relaxed_in": "r²SCAN", "starting_structure": "a calculated one from the Alexandria database"}, "ground_state": {"method": "r²SCAN", "program": "dft", "energy_above_hull_meV_per_atom": 77, "magnetic_order": "none"}, "notes_on_the_results": {"notes": ["The free electrons' plasma energy is 3.77 eV (3.9 along a, 3.7 along b and 3.7 along c). The mean ε₁ first rises through zero at 0.59 eV, but with an ε₂ of 22 that is too damped to count as a plasmon. The lowest zero that is sharp, or has little loss, is the plasmon at 14.24 eV.", "Up to 8 eV, the mean ε₂ of the transitions between bands has local peaks of 43 at 1.3 eV and 9.7 at 5.8 eV. It is already over 1 at 0.3 eV, the lowest energy that is looked at, so no onset is given. A clear window, in which it stays under 1 just above the plasmon, is looked for only where the plasmon lies under 5 eV.", "The absorption of a small sphere of it in water has no strong, clear peak between 0.5 and 5 eV, but rises to 58 μm² per μm³ by 5 eV. The sphere's plasmon needs ε₁ near −3.5 and a small ε₂.", "From 1.89 eV to 1.94 eV, ε₁ is negative for one polarisation and positive for another. But to count as hyperbolic it has to be larger in size than ε₂ in both, and no such range is 0.05 eV wide. Within that stretch it comes nearest at 1.91 eV, where ε is 0.40 + 28i along a, −0.42 + 29i along b and −0.15 + 27i along c."]}, "run_times": {"this_property": ["r²SCAN single point with independent-particle optics (12 atoms, 243 k-points, 170 bands, k·p interpolation between the k-points): 3.8 min on 4 vCPUs (AMD EPYC)."]}}